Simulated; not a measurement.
{"material": "amorphous In₇₀Sn₁₈Zn₁₂ oxide", "family": "amorphous oxide semiconductors", "design": {"base": "In", "second": "Sn", "second_percent": 18, "third": "Zn", "third_percent": 12, "fourth": null, "fourth_percent": 0}, "nominal_atomic_percent": {"In": 27.67, "O": 60.47, "Sn": 7.11, "Zn": 4.74}, "method": "One cell of this glass, which learned potentials quenched from the melt and DFT then relaxed. One cell's values scatter about the glass's. Springs kept the hot anions from pairing. So fast a quench leaves more disorder than a real glass has, and the composition may really crystallise or unmix. VASP then calculated the cells in r²SCAN+rVV10 at one k-point, without spin. A cell counts as relaxed if no force is over 0.15 eV/Å. A learned potential proposes how the ions follow a strain or a field, and directions in which it slides are pinned. That can leave one cell's modulus a fifth too high. The moduli are Voigt's averages, an upper bound. Neighbours are counted within 1.32 times the cation's usual distance to its three nearest anions, and their means are over the cations. The mean bond length averages each kind of bond's median. The formation energy is from the elements' crystals and molecules, whose runs had their own cutoff and k-meshes, with no correction. The electrons' responses are plain r²SCAN's. ε∞ is from our DFT code, by perturbation theory on a 3×3×3 mesh, with the cells as VASP had relaxed them. The ions' part of κ is VASP's, with Born charges from a finite field at one k-point. The spectrum is VASP's, of independent electrons on a 3×3×3 mesh, with the empty bands raised by HSE06's shift. Tauc's line is fitted where α is 30,000 to 200,000 per cm, and no gap is given where it ends well below the cells' lowest transitions. The index is at 633 nm, from our DFT code's ε∞, with that spectrum's dispersion.", "check_against_measurements": {"summary": "Against measurements on dense films and bulk glasses of oxides and oxynitrides, this method's mean error, and its root-mean-square error in a change, were: density 1% low and 5% (45 cases); Young's modulus 18% low and 21% (29 cases); index 1% high and 3% (34 cases); dielectric constant κ 3% low and 37% (76 cases); Tauc gap 13% low and 23% (31 cases, and 1 with no value). Over amorphous materials of all sorts, they were 1% high and 2% for 50 bond lengths, and 1% high and 13% for 53 coordination numbers. No formation energy or thermal conductivity was compared. Those cases had ε∞ from VASP's finite field at one k-point, so the index and κ with our DFT code's ε∞ haven't been compared with measurements.", "properties": {"density": {"bar": "met", "least_change_taken_as_resolved": "12%"}, "Young's modulus": {"bar": "missed, with an error in a change of 21% (23% among films), against a bar of 11% and 64% for predicting no change", "least_change_taken_as_resolved": "26%"}, "refractive index": {"bar": "missed, with an error in a change of 4.1% among films, against a bar of 3.5% and 19% for predicting no change", "least_change_taken_as_resolved": "7%"}, "dielectric constant κ": {"bar": "missed, with an error in a change of 37% (45% among films), against a bar of 15% and 90% for predicting no change", "least_change_taken_as_resolved": "57%"}, "mean bond length": {"bar": "missed, with an error in a change of 2.7% among films, against a bar of 2% and 22% for predicting no change", "least_change_taken_as_resolved": "4%"}, "mean coordination number": {"bar": "missed, with an error in a change of 13% (15% among films), against a bar of 10% and 69% for predicting no change", "least_change_taken_as_resolved": "17%"}}}, "atoms_in_the_cell": {"In": 28, "O": 61, "Sn": 7, "Zn": 5}, "density_g_per_cm3": 6.736, "youngs_modulus_gpa": 115.842, "mean_coordination": 5.575, "mean_bond_length_angstrom": 2.132, "formation_energy_ev_per_atom": -1.776, "static_dielectric_constant": 16.989, "refractive_index": 2.174, "bulk_modulus_gpa": 116.946, "shear_modulus_gpa": 43.39, "electronic_dielectric_constant": 4.43, "hse06_gap_between_levels_at_gamma_ev": 1.967, "failures": [], "structure_from_the_learned_potential": {"cubic_cell_side_angstrom": 10.998, "positions_angstrom": {"In": [[2.657, 0.228, 0.501], [3.091, 8.993, 8.563], [0.552, 2.157, 4.316], [5.528, 5.23, 10.622], [3.844, 8.362, 4.866], [9.681, 4.365, 10.073], [0.681, 1.079, 8.811], [4.25, 5.826, 7.039], [4.747, 10.876, 3.249], [10.618, 1.769, 0.908], [7.823, 4.69, 1.792], [8.679, 7.359, 10.277], [8.1, 10.425, 1.971], [7.524, 2.134, 4.408], [9.432, 4.81, 4.785], [7.473, 1.448, 10.057], [2.453, 5.255, 4.021], [1.201, 4.343, 7.009], [6.254, 10.939, 6.766], [0.273, 4.909, 1.855], [9.7, 7.712, 2.922], [4.156, 0.919, 8.814], [4.5, 3.081, 1.804], [9.376, 2.367, 7.113], [7.075, 8.239, 5.091], [2.936, 7.546, 1.145], [6.724, 3.658, 7.729], [2.419, 0.108, 6.01]], "O": [[2.18, 4.565, 8.759], [2.281, 0.024, 8.111], [4.418, 1.194, 6.657], [10.445, 8.366, 7.123], [0.062, 2.7, 9.943], [10.185, 7.388, 0.84], [9.549, 5.669, 2.861], [5.54, 9.775, 4.999], [9.959, 0.384, 7.769], [5.789, 2.146, 9.11], [10.986, 5.782, 6.173], [3.022, 4.308, 6.044], [0.23, 8.417, 4.148], [1.854, 6.253, 2.299], [3.712, 4.374, 0.34], [10.146, 9.724, 2.018], [0.489, 2.44, 7.042], [2.853, 10.204, 4.036], [2.588, 6.789, 5.325], [7.357, 1.79, 6.515], [9.563, 3.646, 1.105], [4.787, 7.187, 0.213], [9.596, 2.65, 4.984], [4.285, 8.217, 2.743], [5.48, 1.749, 3.999], [7.826, 5.509, 10.751], [10.145, 6.105, 8.978], [3.806, 1.164, 1.874], [8.608, 4.58, 6.864], [7.402, 10.685, 8.823], [1.727, 8.136, 10.314], [8.619, 6.864, 5.275], [1.368, 3.085, 1.371], [8.442, 2.978, 8.979], [8.004, 7.778, 8.223], [7.721, 8.481, 3.032], [0.692, 5.234, 10.824], [8.367, 0.372, 3.798], [0.629, 4.21, 3.954], [0.352, 0.068, 5.1], [4.003, 10.24, 10.233], [5.428, 6.895, 5.426], [5.613, 4.112, 5.988], [2.544, 9.075, 6.442], [4.209, 4.157, 3.601], [5.607, 5.209, 8.556], [9.73, 9.207, 9.885], [8.078, 9.819, 6.202], [2.537, 1.857, 4.854], [5.077, 9.693, 8.005], [3.024, 6.973, 8.272], [6.295, 3.519, 0.852], [1.824, 9.436, 1.567], [8.652, 0.916, 0.621], [7.144, 8.583, 0.08], [2.694, 1.838, 10.022], [0.64, 0.078, 10.775], [6.029, 10.154, 1.8], [6.353, 6.132, 2.393], [7.514, 4.109, 3.835], [0.54, 0.952, 2.605]], "Sn": [[6.032, 8.015, 1.71], [4.249, 2.797, 5.292], [0.156, 9.105, 0.26], [1.984, 3.662, 10.536], [9.35, 6.59, 7.181], [9.046, 9.603, 8.053], [0.906, 10.102, 3.301]], "Zn": [[0.969, 7.845, 5.939], [5.916, 5.313, 4.209], [6.027, 9.392, 9.692], [9.497, 10.695, 5.214], [1.387, 6.402, 9.361]]}}, "structure_relaxed_by_dft": {"cubic_cell_side_angstrom": 10.966, "positions_angstrom": {"In": [[2.628, 0.237, 0.531], [3.098, 8.963, 8.551], [0.563, 2.154, 4.284], [5.528, 5.295, 10.564], [3.828, 8.329, 4.843], [9.679, 4.343, 9.993], [0.662, 1.059, 8.768], [4.222, 5.801, 6.993], [4.73, 10.856, 3.251], [10.595, 1.756, 0.881], [7.806, 4.607, 1.758], [8.648, 7.316, 10.266], [8.067, 10.371, 1.958], [7.532, 2.091, 4.374], [9.401, 4.795, 4.771], [7.309, 1.646, 10.233], [2.455, 5.238, 3.995], [1.191, 4.339, 6.987], [6.232, 10.941, 6.785], [0.27, 4.917, 1.828], [9.647, 7.668, 2.936], [4.137, 0.922, 8.795], [4.566, 3.05, 1.796], [9.332, 2.359, 7.109], [7.039, 8.24, 5.097], [2.923, 7.527, 1.115], [6.697, 3.663, 7.699], [2.428, 0.105, 5.987]], "O": [[2.243, 4.511, 8.709], [2.275, 0.021, 8.096], [4.392, 1.206, 6.628], [10.371, 8.393, 7.118], [0.087, 2.696, 9.89], [10.175, 7.324, 0.849], [9.495, 5.628, 2.841], [5.501, 9.765, 4.999], [9.927, 0.369, 7.692], [5.717, 2.21, 9.053], [10.961, 5.801, 6.155], [2.999, 4.268, 6.004], [0.208, 8.381, 4.16], [1.846, 6.25, 2.29], [3.788, 4.373, 0.35], [10.107, 9.667, 2.019], [0.484, 2.433, 7.011], [2.842, 10.149, 4.008], [2.598, 6.747, 5.33], [7.328, 1.805, 6.486], [9.558, 3.64, 1.058], [4.763, 7.247, 0.14], [9.572, 2.638, 4.965], [4.269, 8.123, 2.735], [5.484, 1.757, 3.959], [7.769, 5.46, 10.695], [10.142, 6.096, 8.944], [3.792, 1.17, 1.883], [8.596, 4.582, 6.854], [7.357, 10.754, 8.896], [1.719, 8.137, 10.254], [8.593, 6.859, 5.245], [1.387, 3.088, 1.365], [8.394, 2.973, 8.974], [7.954, 7.75, 8.229], [7.652, 8.401, 3.027], [0.74, 5.227, 10.771], [8.365, 0.306, 3.812], [0.618, 4.212, 3.94], [0.378, 0.072, 5.086], [4.006, 10.216, 10.249], [5.426, 6.865, 5.38], [5.59, 4.112, 5.968], [2.538, 9.042, 6.433], [4.215, 4.145, 3.564], [5.603, 5.241, 8.509], [9.685, 9.171, 9.886], [8.016, 9.797, 6.233], [2.549, 1.834, 4.792], [5.054, 9.705, 8.01], [3.022, 6.943, 8.251], [6.396, 3.259, 0.784], [1.811, 9.39, 1.568], [8.627, 0.922, 0.651], [7.163, 8.566, 0.125], [2.713, 1.83, 10.031], [0.625, 0.07, 10.73], [5.991, 10.122, 1.797], [6.268, 6.014, 2.235], [7.484, 4.079, 3.802], [0.562, 0.939, 2.572]], "Sn": [[6.002, 7.971, 1.697], [4.244, 2.787, 5.261], [0.154, 9.063, 0.264], [2.036, 3.662, 10.507], [9.317, 6.608, 7.158], [8.948, 9.615, 8.097], [0.89, 10.057, 3.297]], "Zn": [[0.959, 7.828, 5.952], [5.901, 5.291, 4.165], [5.991, 9.463, 9.764], [9.497, 10.638, 5.282], [1.396, 6.387, 9.303]]}}, "run_times": ["r²SCAN response to a field in our DFT code, 4 runs (101 to 102 atoms): 29 to 47 s each on one H100."]}